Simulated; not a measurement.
{"property": "XPS core-level shifts at a defect", "host": "α-quartz SiO₂", "formula": "SiO2", "space_group": "P3_221", "defect": "an interstitial H next to an interstitial O", "symbol": "H_i–O_i(-1)", "charge": -1, "series": ["Core-level shifts of the host's atoms around an interstitial guest next to an interstitial O in α-quartz SiO₂"], "method": "Every value is calculated by DFT, and not measured, in the plane-wave PAW program VASP 6.6.1. The cell has 144 sites, on a lattice from r²SCAN in our DFT code, with one mean-value k-point, a cutoff of 410 eV and the PAW files H, O and Si_GW. The start is the lowest state of this charge in an earlier search of many sites, shapes and spins, in r²SCAN and HSE06. Its relaxation is in the meta-GGA r²SCAN, as a closed shell. That state's bonds, charges and core levels are used to choose at most three atoms, within 5.5 Å of the defect. On that structure, r²SCAN, the screened hybrid HSE06 and the GGA PBEsol give each one's binding energy as the difference of two total energies (ΔSCF), without and with a whole core hole. Its electron leaves the cell, the valence electrons relax, and the atoms and the other core electrons are held. The hole has no spin, and there is no spin–orbit coupling. Such an energy holds a constant of the PAW file, so only its shift is given, from a reference in the same supercell. Our own code aligns each cell with the perfect one by its far atoms' core levels, and takes out the potential of a charged defect's images, as Kumagai and Oba's point charges (Phys. Rev. B 89, 195205) in the crystal's calculated static permittivity. Bader charges are from critic2, with the smooth valence density summed in the whole density's basins, so they can differ from all-electron ones. The warm-ups start from neutral atoms' density, which in a charged cell draws a harmless warning from VASP's mixer (BRMIX).", "definitions": "A positive shift is to a higher binding energy. It's that between two peaks of one sample, with one Fermi level, in the limit of few defects. A defect that moves the Fermi level also moves all the peaks together, which isn't counted. A charged defect's own potential is counted, with no screening by free carriers or by a nearby defect of the other sign. The initial-state part is from the Kohn–Sham core level in the ground state, and the screening part is the rest, which is negative where the electrons screen the hole better than at the reference. The final state is the one that an SCF with a closed shell reached, and there are no satellites, widths or intensities. Few atoms lie beside a dilute defect, so a shift doesn't show that its peak could be seen. A small v is a vacancy.", "lab_check": "This method missed its lab check, whose mark was a mean miss of 25%. On 36 shifts of a host's atom with one or two known bonds changed, r²SCAN's mean miss was 0.63 eV, or 56% of the measured shifts' mean size (59% in HSE06 and 52% in PBEsol). Of the 34 that were measured at 0.3 eV or more, it gave 33 the right sign and 1 almost no shift, but it gave the smaller shift of Si–H in silicon the wrong sign. All are lines of O, C, Si, Ge or As, so no metal's line was checked, and none was measured at a lone defect in a bulk crystal. They are of the same bond at a surface, at an interface or in a film, where its strain, screening and charge differ. Our shift was too large in 13 of the 14 where our defect was charged (mostly O–H), and too small in 15 of the 22 where it was neutral. On 6 shifts between two forms of a guest, mostly in heavily doped or implanted samples, r²SCAN's mean miss was 2.55 eV (89%), with every sign right. Most of that miss is from two shifts in SiO₂ between forms of opposite charge, which it made about 2.5 times too large.", "known_error": "In our tests in r²SCAN, a cell about twice as large moved 35 shifts at 16 charged defects by a mean 0.02 eV (1.5% of their mean size) and at most 0.08, and 12 shifts at 6 neutral ones by a mean 0.04 eV (6%) and at most 0.15, at a deep defect in silicon. A cutoff of 600 eV with harder PAW files for the light elements moved 20 shifts by a mean 0.01 eV (0.7%). Like atoms' core levels in the perfect cells differ by up to 0.04 eV, and mostly by under 0.01, so a shift of under 0.1 eV means little. Searching 61 defects again, with three times the random moves, found a lower state at 7 of their 183 stable charges (4%).", "notes": ["H has no core level.", "In our tests on a few gas molecules, the frozen core of this PAW file for Si made Si 2p shifts about 10% larger than all-electron ΔSCF's in PySCF with bonds to F or Cl, and about 20% with bonds to O."], "lines": [{"line": "O 1s", "atom": "O1", "which": "an O that is bonded to H, and is part of the defect itself, on no site of O's own or sharing one", "neighbours_in_r²SCAN": "1 H at 0.96 Å and 1 Si at 1.68 Å", "Bader_charge_in_r²SCAN_e": -1.43, "against": "the line of O in the perfect crystal", "shift_eV": {"r²SCAN": -2.06, "HSE06": -2.08, "PBEsol": -2.06}, "agreement_between_methods": "The three methods agree on the sign. They span 0.02 eV, or 1% of their mean size.", "parts_in_r²SCAN_eV": {"initial_state": -2.09, "screening": 0.03}, "alignment_and_images_included_in_r²SCAN_eV": -0.68, "reference_sites_in_r²SCAN": [{"neighbours": "2 Si at 1.61 to 1.62 Å", "Bader_charge_e": -1.62}]}, {"line": "Si 2p", "atom": "Si4", "which": "the Si whose bonds the defect changes most, or one of several such, which is on or near a site of its own, 1.4 Å from the nearest part of the defect", "neighbours_in_r²SCAN": "5 O at 1.67 to 1.75 Å", "Bader_charge_in_r²SCAN_e": 3.25, "against": "the line of Si in the perfect crystal", "shift_eV": {"r²SCAN": -1.77, "HSE06": -1.8, "PBEsol": -1.76}, "agreement_between_methods": "The three methods agree on the sign. They span 0.04 eV, or 2% of their mean size.", "parts_in_r²SCAN_eV": {"initial_state": -1.6, "screening": -0.17}, "alignment_and_images_included_in_r²SCAN_eV": -0.67, "reference_sites_in_r²SCAN": [{"neighbours": "4 O at 1.61 to 1.62 Å", "Bader_charge_e": 3.23}]}, {"line": "O 1s", "atom": "O3", "which": "of the O at and around the defect, the one with the largest initial-state shift, which is part of the defect itself, on no site of O's own or sharing one", "neighbours_in_r²SCAN": "2 Si at 1.58 to 1.72 Å", "Bader_charge_in_r²SCAN_e": -1.6, "against": "the line of O in the perfect crystal", "shift_eV": {"r²SCAN": -2.65, "HSE06": -2.65, "PBEsol": -2.55}, "agreement_between_methods": "The three methods agree on the sign. They span 0.10 eV, or 4% of their mean size.", "parts_in_r²SCAN_eV": {"initial_state": -2.49, "screening": -0.16}, "alignment_and_images_included_in_r²SCAN_eV": -0.67, "reference_sites_in_r²SCAN": [{"neighbours": "2 Si at 1.61 to 1.62 Å", "Bader_charge_e": -1.62}]}], "structure_in_r²SCAN": {"shape": "One O lies between the sites, with 1 H at 0.96 Å and 1 Si at 1.68 Å. One H lies between the sites, with 1 O at 0.96 Å. One O lies between the sites, with 2 Si at 1.58 to 1.72 Å. A 2-fold site of O is empty, 1.09 Å from the O, 2.03 Å from the H and 1.25 Å from the O.", "largest_force_eV_per_Å": 0.02, "triplet_above_the_closed_shell_at_this_structure_and_k_point_eV": 6.3, "nearest_and_most_shifted_atoms": {"columns": "atom, x, y and z (Å from the defect's middle), Bader charge (e), and initial-state shift (eV; O 1s and Si 2p) from its own site in the perfect crystal, or for one of the defect's own atoms from its reference", "rows": ["O1 0.068 0.562 -0.256 -1.43 -2.09", "H2 -0.230 1.369 -0.684 +0.62 –", "O3 -0.010 -1.550 0.668 -1.60 -2.49", "Si4 -1.134 -0.613 -0.243 +3.25 -1.60", "Si5 1.203 -1.193 1.613 +3.21 -1.48", "O6 -2.221 0.561 -0.941 -1.62 -2.22", "O7 1.316 2.618 -1.594 -1.62 -0.52", "O8 -2.311 -1.049 0.863 -1.60 -1.95", "O9 0.184 3.233 0.732 -1.62 -0.55", "O10 1.120 0.187 2.492 -1.62 -1.01", "O11 1.170 -2.415 2.696 -1.61 -1.26", "O12 -1.176 -1.652 -1.554 -1.61 -1.65", "O13 2.665 -1.184 0.903 -1.62 -0.89", "Si14 1.222 3.721 -0.409 +3.23 -0.48", "O15 0.696 -3.539 -1.140 -1.62 -0.99", "Si16 2.192 1.369 -2.151 +3.23 -0.56", "Si17 -2.877 1.314 -2.151 +3.22 -1.26"]}, "primitive_cell_Å": ["4.9192 0.0000 0.0000", "-2.4596 4.2602 0.0000", "0.0000 0.0000 5.4160"], "supercell_matrix": [[-2, 1, 0], [-2, -3, 0], [2, 1, 2]], "nearest_image_Å": 13}, "run_times": ["r²SCAN relaxation in VASP, with core levels and a triplet's single point (146 atoms): 937 s on 16 vCPUs (Intel Xeon).", "r²SCAN relaxation of the perfect cell in VASP, with core levels and Bader charges (144 atoms): 271 s on 16 vCPUs (Intel Xeon).", "r²SCAN single point in VASP, and its Bader charges in critic2, 2 runs (144 to 146 atoms): 178 to 191 s each on 16 vCPUs (AMD EPYC).", "r²SCAN single points without a core hole and with each, in VASP, from a semilocal warm-up, 3 runs (144 to 146 atoms): 248 to 724 s each on 16 vCPUs (AMD EPYC, Intel Xeon).", "HSE06 single point without a core hole, in VASP, from a semilocal warm-up, 2 runs (144 to 146 atoms): 541 to 608 s each on 16 vCPUs (AMD EPYC).", "HSE06 single point with a core hole, in VASP, from a semilocal warm-up, 5 runs (144 to 146 atoms): 586 to 1,044 s each on 16 vCPUs (AMD EPYC).", "PBEsol single points without a core hole and with each, in VASP, from a semilocal warm-up, 3 runs (144 to 146 atoms): 152 to 412 s each on 16 vCPUs (AMD EPYC).", "PBEsol single point without a core hole, in VASP, from a semilocal warm-up (144 atoms): 74 s on 16 vCPUs (Intel Xeon)."]}